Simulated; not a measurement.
{"formula": "MnNi14Cu", "space_group": "P4/mmm", "property": "relaxed structure and formation energy", "method": {"name": "r²SCAN", "program": "dft", "known_error": "On magnetic metals in our tests, it missed measured formation enthalpies by 0.08 eV per atom and volumes by 2% on average. Its competing phases and elements may have used any of our builds. Put on one zero, their energies agreed within 0.13 meV per atom in nine of ten, but about one magnetic run in fifty ended in another state."}, "notes": ["A learned potential took the relaxation's first steps, and DFT finished it. No distortion of lower symmetry was looked for, except any that an order of spins or orbitals brings, so the crystal may be unstable against one.", "The hull is built from a list of measured and predicted phases of these elements, in the same method. Most of those were relaxed by a learned potential and then loosely by DFT, which in a few left the potential's cell as it was.", "In our tests the cohesive energies of 22 transition metals missed by 0.4 eV per atom on average, and a compound carries its elements' errors in proportion.", "The states at the Fermi level are averaged over about 0.1 eV.", "A label such as Ni1 counts that element's sites, in the structure's order.", "The formation energy is relative to antiferromagnetic δ-Mn (lower in r²SCAN than its usual form), ferromagnetic fcc Ni and fcc Cu.", "Our list of phases has no other structure of this formula, so none was compared.", "r²SCAN can give a metal moments that are too large, or that the real one lacks, and can choose the wrong order."], "structure": {"cell": {"a": 4.954, "c": 6.995}, "sites": [["Mn", "1a", 0, 0, 0], ["Ni", "1b", 0, 0, 0.5], ["Ni", "1d", 0.5, 0.5, 0.5], ["Ni", "2e", 0, 0.5, 0.5], ["Ni", "2f", 0, 0.5, 0], ["Ni", "8r", 0.251, 0.251, 0.2545], ["Cu", "1c", 0.5, 0.5, 0]], "relaxed_in": "r²SCAN", "before_relaxation": {"source": "a calculated one from the Alexandria database", "space_group": "P4/mmm", "cell": {"a": 5.017, "c": 7.041}, "sites": [["Mn", "1a", 0, 0, 0], ["Ni", "1b", 0, 0, 0.5], ["Ni", "1d", 0.5, 0.5, 0.5], ["Ni", "2e", 0, 0.5, 0.5], ["Ni", "2f", 0, 0.5, 0], ["Ni", "8r", 0.2502, 0.2502, 0.2535], ["Cu", "1c", 0.5, 0.5, 0]]}}, "values": {"formation_energy_eV_per_atom": -0.027, "energy_above_hull_meV_per_atom": 24, "cohesive_energy_eV_per_atom": 4.54, "band_gap_eV": 0.0, "states_at_fermi_level_per_eV_per_atom": 1.0, "unenhanced_sommerfeld_coefficient_mJ_per_K2_per_mol_of_atoms": 2.36, "density_g_per_cm3": 9.09, "volume_Å3_per_atom": 10.73, "magnetic_order": "ferromagnetic", "kind_of_order_is_decided_in_this_method": true, "net_moment_μB_per_formula_unit": 13.35, "dimensions_of_bonding": 3, "is_polar": false, "nearest_neighbours_Å": {"Ni–Ni": 2.45, "Mn–Ni": 2.48, "Ni–Cu": 2.48}, "neighbours": {"Mn": "12 Ni (4 at 2.48 and 8 at 2.50 Å) [cuboctahedron]", "Ni1, Ni2 and Ni3": "12 Ni at 2.45 to 2.48 Å [cuboctahedron]", "Ni4": "2 Mn at 2.48 Å, 2 Cu at 2.48 Å and 8 Ni at 2.50 Å [cuboctahedron]", "Ni5": "10 Ni at 2.45 to 2.50 Å, 1 Cu at 2.49 Å and 1 Mn at 2.50 Å [cuboctahedron]", "Cu": "12 Ni (4 at 2.48 and 8 at 2.49 Å) [cuboctahedron]"}, "shortest_distances_of_other_pairs_Å": {"Mn–Cu": 3.5}, "lowest_mixture_of_other_formulas": [{"formula": "Ni", "share_of_atoms": 0.688}, {"formula": "MnNi3", "space_group": "Pm-3m", "share_of_atoms": 0.25, "formation_energy_eV_per_atom": -0.203, "structure_is_from": "the Materials Project"}, {"formula": "Cu", "share_of_atoms": 0.062}], "energy_above_that_mixture_meV_per_atom": 24}, "notes_on_the_results": {"notes": ["The relaxed crystal is itself among the listed phases, one from Alexandria."]}, "run_times": {"relaxation_and_ground_state": ["The learned potential PET-OMat, first guess at the structure, which DFT may not use (16 atoms): 10 s on 4 vCPUs (AMD EPYC).", "r²SCAN single point, 7 runs (16 atoms, spin-polarised): from 31 s (200 k-points, light settings) to 57 s (256 k-points, light settings) on 4 vCPUs (Intel Xeon), summing to 5.1 min.", "r²SCAN single point, 3 runs (spin-polarised): from 1.9 min (16 atoms, 1,200 k-points) to 3.6 min (32 atoms, 490 k-points) on 16 vCPUs (Intel Xeon), summing to 7.8 min.", "r²SCAN relaxation, 2 runs (spin-polarised): 35 s (16 atoms, 216 k-points, 6 steps) and 2.1 min (32 atoms, 108 k-points, 4 steps) on 16 vCPUs (Intel Xeon).", "r²SCAN single point, 5 runs (spin-polarised, light settings): from 50 s (32 atoms, 100 k-points) to 7.9 min (64 atoms, 50 k-points) on 16 vCPUs (Intel Xeon), summing to 13 min.", "r²SCAN single point with band energies (16 atoms, 1,200 k-points, bands at 144 k-points, spin-polarised): 46 s on 16 vCPUs (Intel Xeon).", "Together these used 6.7 vCPU-hours."]}}